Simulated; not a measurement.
{"title": "H• breaking the Ge–Ge chain bond of (*Ge)(*GeF)GeF₂, on Ge(110), with one F on each top Ge atom (after 1 F₂)", "sort": "a radical's attack on a chain bond", "process": "chemical etching, by neutral molecules or atoms in a vacuum, with no ions, light or solvent", "equation": "(*Ge)(*GeF)GeF₂ + H(g) → (*Ge)GeHF₂ + *GeF•", "notation": "A star marks an atom that is bound to the rest of the solid, a dot a dangling bond, and (g) one molecule or atom in the gas.", "surface": "Ge(110), with one F on each top Ge atom. It was made from the H-ended face, with F in place of each H. The surface had already been through (*Ge)(*GeF)₂GeF + F₂(g) → (*Ge)(*GeF)GeF₂ + *GeF₂. Each earlier step gave the lowest such product that a search found, whatever its barrier.", "molecules": ["H, hydrogen atom"], "series": [{"series": "A radical breaks one of a surface atom's bonds (the surface: Ge(110), with one F on each top Ge atom; the site: 1; the bond: to *GeF (a chain bond); the atom's end groups: F₂; the atom's bonds to the solid: 2; the atom that the radical attacks: the reacting one; the earlier steps: 1 × F₂)", "what_changes": "the etchant", "here": "H"}, {"series": "A radical breaks one of a surface atom's bonds (the etchant: H; the surface: Ge(110), with one F on each top Ge atom; the site: 1; the atom's end groups: F₂; the atom's bonds to the solid: 2; the atom that the radical attacks: the reacting one; the earlier steps: 1 × F₂; the kind of bond: one to the solid)", "what_changes": "the bond", "here": "to *GeF (a chain bond)"}, {"series": "A radical breaks one of a surface atom's bonds (the etchant: H; the atom's end groups: F₂; the atom's bonds to the solid: 2; the atom that the radical attacks: the reacting one; the earlier steps: 1 × F₂; the kind of bond: one to the solid)", "what_changes": "the surface and its site, and where an atom has unlike bonds the one that breaks", "here": "Ge(110), with one F on each top Ge atom; site 1; (*Ge)(*GeF)GeF₂; bond to *GeF (a chain bond)"}, {"series": "A radical breaks one of a surface atom's bonds (the etchant: H; the surface: Ge(110), with one F on each top Ge atom; the site: 1; the atom's end groups at first: F; the atom that the radical attacks: the reacting one; the kind of bond: one to the solid; the earlier steps' gas: F₂)", "what_changes": "the number of earlier steps on that atom, and where an atom has unlike bonds the one that breaks", "here": "1, (*Ge)(*GeF)GeF₂, bond to *GeF (a chain bond)"}], "method": {"slab": "The slab was cut from the bulk crystal, with 5 atomic layers and an H-capped back. The lowest layer and its H are held. For this record DFT relaxed all but the 24 held atoms of the slab's 86 (Ge₆₀H₁₂F₁₄), in a periodic cell of 12.00 by 11.31 Å at 90° (1.36 nm²) that is 25 Å high.", "dft": "Plane-wave PAW DFT, with a cutoff of 570 eV (around which the plane waves fade out), a 2×2 mesh of k-points shifted from Γ by 0.5 and 0.5 of a step, Gaussian smearing of 0.01 eV and a dipole correction. Each gas is one molecule in a box, at the same cutoff. Structures were converged on r²SCAN+rVV10's own forces, to 0.03 eV/Å unless a doubt says otherwise, by our optimiser, in which a learned potential only chooses the next point. Each energy is then a single point with a search for lower electronic states, magnetic ones included. The values in HSE06-D3(BJ), rev-vdW-DF2 and RPBE are such single points on r²SCAN+rVV10's structures, and not those methods' own minima or saddles. RPBE has no dispersion term, so can put a state that dispersion binds, as it does a large adsorbed molecule, far too high.", "search": "Paths were searched with the potential PET-MAD (PET-MAD-S 1.6, learned from r²SCAN without spin), with D3(BJ) added. From 1 choice of reacting atoms it relaxed 104 poses with the bonds half made, tried to climb from 10 of them to saddles, and drove the bonds from 10 other starts, and found 4 paths, repeats included. One of the lowest paths was then tried in DFT. A lower path, or another reaction altogether, may exist. Any barrier between the gas and the path's start wasn't searched for in DFT. Beside those counts, a second search from 25 new starts, with another learned potential, offered DFT one further path. Paths that begin after some other reaction were refused. That was so for 1 of the first search's tries, so another reaction may come first. The lowest product was also sought by a second search, from new starts.", "clusters": "A value “on a cluster” is the slab's in HSE06-D3(BJ), plus the named method's less HSE06-D3(BJ)'s on H10F3Ge5, which is cut from each structure around the reacting atoms, with H on its 9 cut bonds. A gas is its own cluster. Those runs are the DFT code's, all-electron and scalar-relativistic, with the functionals in x2c-TZVPPall with added diffuse functions, and with no counterpoise correction. CCSD(T) is on restricted Hartree–Fock orbitals, with a frozen core and frozen natural orbitals, in x2c-TZVPPall, and MP2 adds the step to x2c-QZVPPall with diffuse functions, without extrapolating. Whatever the cluster leaves out, such as most of a molecule's binding by dispersion, stays the hybrid's. As a test of the cut, the change from r²SCAN+rVV10 to HSE06-D3(BJ) in the reaction energy differs by 0.02 eV between cluster and slab, or 1% of that value.", "zero_point_terms": "They are harmonic, from the vibrations of 9 atoms at and around the reacting bonds, with all the others held.", "warnings": "The optimiser's points go through the program's interface for dynamics, which can warn of a trajectory's energy whenever the search jumps to an unrelated structure. A real change of electronic state at a given structure shows against its single point, and is then listed as a doubt."}, "known_errors": ["For five abstractions of H from silanes and germane by H or Br atoms in the gas, whose measured activation energies are 0.03 to 0.22 eV, r²SCAN+rVV10 and HSE06-D3(BJ) gave no barrier, and CCSD(T) on r²SCAN+rVV10's paths was 67% too low, so all missed our mark. The highest step of one atom's removal didn't predict the measured activation energies of eight whole etches of Si and SiO₂, and missed our mark. Three of those, all by halogens or their atoms, had a stage for which no path to a stable product was found, and the other five were off by 0.8 eV on average (about 80%).", "In a random 44 steps with a whole barrier, a harder search from another seed moved that by a mean 0.04 eV (3%), and lowered no highest saddle by over 0.05 eV, but in two it found only a barrier 0.3 or 0.5 eV (5 or 48%) higher. Of eight with a partial or stray path, it lowered one by 1.05 eV (75% of those barriers' mean). Of 11 with no barrier, it gave a saddle in one. ", "Energies are electronic ones, extrapolated to no smearing, with no zero-point, thermal or entropy terms and no spin–orbit coupling. They hold for this slab and coverage, and the slab's size wasn't varied for this case.", "A surface that earlier steps prepared may not be in its lowest form. ", "An earlier step can leave the site far uphill, by up to 4 eV on diamond and SiC and about 1 eV on H-ended (110) faces of Si and Ge. The next step can relieve that strain, which may then be half or more of its reaction energy."], "doubts": ["Semilocal DFT spreads an unpaired electron too widely, which usually lowers a radical's barriers, and can remove them."], "reacting_bonds": {"mechanism_searched": "The radical binds to the reacting Ge atom, and the bond parts. An attack on the bond's other atom is another step.", "site_and_mechanism": "directly", "bonds_to_form": ["Ge49–H87"], "bonds_to_break": ["Ge49–Ge57"]}, "outcome": "No barrier was found along this path. DFT followed it downhill to the reacted state. It starts 0.07 eV below the reactants apart, with the gas's nearest atom 2.9 Å from one of the surface's.", "values": [{"quantity": "barrier from the path's start to its end", "definition": "No saddle was found, in r²SCAN+rVV10. The other methods didn't test that.", "eV": {"r²SCAN+rVV10": 0.0}}, {"quantity": "reaction energy", "definition": "The energy of the path's end less that of the reactants apart. It's negative where the step releases energy. The product is the minimum in which this path ends, and may not be the lowest.", "eV": {"r²SCAN+rVV10": -1.54, "CCSD(T) on a cluster": -1.41, "HSE06-D3(BJ)": -1.44, "rev-vdW-DF2": -1.6, "RPBE": -1.2, "ωB97M-V on a cluster": -1.52}, "agreement": "The slab's 3 methods with dispersion agree on the sign, and span 0.16 eV, or 10% of r²SCAN+rVV10's value. RPBE, without dispersion, has the same sign as r²SCAN+rVV10.", "zero_point_term_to_add_eV": {"r²SCAN+rVV10": 0.2}}, {"quantity": "reaction energy to the lowest product found", "definition": "The same equation's energy, to the lowest product of a separate search over sites and conformers, which a learned potential proposed and DFT relaxed. No path to that product was calculated. This case's series take this value. Its route or site: directly. In it Ge49 is bonded to H87, F85, F73 and Ge45; Ge57 is bonded to F81, Ge51 and Ge40; H87 is bonded to Ge49.", "eV": {"r²SCAN+rVV10": -1.61, "HSE06-D3(BJ)": -1.49, "rev-vdW-DF2": -1.76, "RPBE": -1.31}, "agreement": "The slab's 3 methods with dispersion agree on the sign, and span 0.27 eV, or 17% of r²SCAN+rVV10's value. RPBE, without dispersion, has the same sign as r²SCAN+rVV10."}], "states": {"about": "All of these are r²SCAN+rVV10's, unless a key names another method. An atom's number is its place in the cell, and a bonded neighbour is any atom within about 1.3 times the sum of the covalent radii, which at a saddle can be a mere contact. Energies count from the surface before the step, with any arriving gas far away. Stiff vibrations are the harmonic ones above 1300 cm⁻¹, of the atoms around the reacting bonds alone. Bader's charges are left out where their basins were doubtful, and on a slab with covalent bonds between like atoms, where their signs can mislead. Löwdin's are on another scale, and are too positive by the electrons that their orbitals miss, as their mean shows. Atoms' moments are Hirshfeld's. A slab's gap and edges are those of the whole thin slab at its k-points, surface states and underside included, so they aren't the material's own. Those points omit Γ, so they can overstate even the slab's gap, and serve only to compare states. The dipole is the whole cell's, and is positive where its positive end is on top.", "in_order": [{"state": "the surface before the step", "is": "a minimum", "lengths_Å": {"Ge49–Ge57": 2.46}, "bonded_neighbours_Å": {"Ge49": "F73 1.74, F85 1.75, Ge45 2.43, Ge57 2.46", "Ge57": "F81 1.72, Ge51 2.45, Ge49 2.46, Ge40 2.46"}, "loewdin_charges_e": {"Ge49": 1.02, "Ge57": 0.6, "mean of all atoms": 0.03}, "gap_eV": {"r²SCAN+rVV10": 2.02, "HSE06-D3(BJ)": 2.41}, "band_edges_from_the_vacuum_eV": {"r²SCAN+rVV10": {"highest_filled": -7.6, "lowest_empty": -5.59}, "HSE06-D3(BJ)": {"highest_filled": -7.91, "lowest_empty": -5.49}}, "dipole_e_Å": -1.99}, {"state": "the arriving gas", "is": "an atom of H", "bonded_neighbours_Å": {"H87": "none"}, "loewdin_charges_e": {"H87": 0.0, "mean of all atoms": 0.0}, "moments_muB": {"molecule": 1.0, "H87": 1.0}}, {"state": "the path's start", "is": "no minimum, but the point from which DFT's free relaxation began, as the potential's search placed it", "energy_eV": -0.07, "lengths_Å": {"Ge49–H87": 3.2, "Ge49–Ge57": 2.45}}, {"state": "the path's end", "is": "a minimum", "energy_eV": -1.54, "lengths_Å": {"Ge49–H87": 1.52, "Ge49–Ge57": 3.24}, "stiff_vibrations_per_cm": [2156], "bonded_neighbours_Å": {"Ge49": "H87 1.52, F85 1.75, F73 1.78, Ge45 2.47", "Ge57": "F81 1.73, Ge40 2.43, Ge51 2.44", "H87": "Ge49 1.52"}, "loewdin_charges_e": {"Ge49": 1.09, "Ge57": 0.58, "H87": 0.02, "mean of all atoms": 0.03}, "moments_muB": {"cell": 1.0, "Ge57": 0.4}, "gap_eV": {"r²SCAN+rVV10": 0.83, "HSE06-D3(BJ)": 1.19}, "dipole_e_Å": -1.82}]}, "structures": {"about": "Positions in Å of the reacting groups and the atoms that hold them, with the vacuum along +z. The minima and saddles are r²SCAN+rVV10's. The slab is periodic in its plane, so two bonded atoms may be printed a cell apart.", "the path's start": "Ge40 7.96 4.22 13.23; Ge45 6.00 -0.06 13.14; Ge49 6.31 1.02 15.31; Ge51 9.97 1.46 15.23; Ge57 7.95 2.85 15.28; F73 7.17 -0.26 16.11; F81 7.95 3.94 16.62; F85 4.77 0.86 16.11; H87 6.40 1.50 18.47", "the path's end": "Ge40 8.00 4.30 13.16; Ge45 6.04 -0.07 13.29; Ge49 5.97 0.34 15.72; Ge51 9.97 1.43 15.15; Ge57 7.96 2.82 15.10; F73 6.04 -1.42 15.98; F81 8.05 3.82 16.52; F85 4.27 0.43 16.11; H87 6.81 0.85 16.89"}, "run_times": ["r²SCAN+rVV10 relaxation, with the learned potential PET-MAD choosing the steps, 9 runs (84 to 87 atoms): 72 to 1,225 s each on 16 vCPUs (AMD EPYC, Intel Xeon).", "r²SCAN+rVV10 single point, with a search for lower electronic states, 11 runs (84 to 87 atoms): 170 to 1,222 s each on 16 vCPUs (AMD EPYC, Intel Xeon, Intel Xeon 6975P-C).", "search for the lowest product with the learned potential PET-MAD and D3(BJ), 2 runs (86 to 87 atoms): 184 to 187 s each on 16 vCPUs (AMD EPYC, Intel Xeon).", "r²SCAN+rVV10 relaxation of a molecule in the DFT code, with the learned potential PET-MAD choosing the steps, 2 runs (1 to 2 atoms): 16 to 28 s each on 8 vCPUs (AMD EPYC).", "r²SCAN+rVV10 single point of a molecule in the DFT code, with a search for lower electronic states, 2 runs (1 to 2 atoms): 18 to 33 s each on 8 vCPUs (AMD EPYC).", "relaxations with the learned potential PET-MAD and D3(BJ) (86 atoms): 174 s on 8 vCPUs (AMD EPYC).", "search for the step's paths with the learned potential PET-MAD and D3(BJ) (87 atoms): 502 s on 16 vCPUs (Intel Xeon).", "starts for a second search with the learned potential PET-MAD and D3(BJ) (87 atoms): 272 s on 8 vCPUs (AMD EPYC).", "searches for saddles and their ends with a learned potential, and not DFT (87 atoms): 19 s on one shared H100.", "single points on a second search's paths with the learned potential PET-MAD and D3(BJ) (87 atoms): 42 s on 4 vCPUs (Intel Xeon).", "r²SCAN+rVV10 search for saddles and their ends in the DFT code, with the learned potential PET-MAD choosing the steps (87 atoms): 2,001 s on 16 vCPUs (Intel Xeon).", "first guesses at the step's saddles with the learned potential PET-MAD and D3(BJ) (87 atoms): 294 s on 16 vCPUs (AMD EPYC).", "relaxations with a learned potential, and not DFT (87 atoms): 14 s on one shared H100.", "checks of the proposed structures with the learned potential PET-MAD and D3(BJ) (87 atoms): 29 s on 8 vCPUs (AMD EPYC).", "rev-vdW-DF2 single point, with a search for lower electronic states, 3 runs (86 to 87 atoms): 131 to 467 s each on 16 vCPUs (Intel Xeon).", "RPBE single point, with a search for lower electronic states, 3 runs (86 to 87 atoms): 141 to 247 s each on 16 vCPUs (AMD EPYC, Intel Xeon).", "HSE06-D3(BJ) single point, with a search for lower electronic states, 3 runs (86 to 87 atoms): 30 to 31 s each on one H100.", "rev-vdW-DF2 single point of a molecule in the DFT code, with a search for lower electronic states (1 atoms): 14 s on 8 vCPUs (AMD EPYC).", "RPBE single point of a molecule in the DFT code, with a search for lower electronic states (1 atoms): 9 s on 8 vCPUs (AMD EPYC).", "HSE06-D3(BJ) single point of a molecule in the DFT code, with a search for lower electronic states (1 atoms): 10 s on 8 vCPUs (AMD EPYC).", "r²SCAN+rVV10 force constants by finite differences in the DFT code, 2 runs (86 to 87 atoms): 1,093 to 3,156 s each on 16 vCPUs (Intel Xeon, Intel Xeon 6975P-C).", "r²SCAN+rVV10 force constants by finite differences in the DFT code (1 atoms): 32 s on 8 vCPUs (AMD EPYC).", "single points of a molecule or a capped cluster in HSE06-D3(BJ), ωB97M-V, r²SCAN+rVV10, in a triple-zeta basis, in the DFT code, 3 runs (1 to 18 atoms): 4 to 65 s each on 8 vCPUs (AMD EPYC, Intel Xeon).", "CCSD(T) of a molecule or a capped cluster in a triple-zeta basis, with MP2 in a quadruple-zeta one, in the DFT code, 2 runs (17 to 18 atoms): 62 to 627 s each on 32 vCPUs (AMD EPYC, Intel Xeon).", "CCSD(T) of a molecule or a capped cluster in a triple-zeta basis, with MP2 in a quadruple-zeta one, in the DFT code (1 atoms): 3 s on 8 vCPUs (AMD EPYC)."]}